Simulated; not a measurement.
{"property": "formation energy and charge levels of a defect in a 2D semiconductor or insulator", "host": "monolayer WSe₂ (2H)", "formula": "WSe2", "defect": "C on a site of Se beside a vacancy on a site of Se across the layer", "symbol": "C_Se–v_Se(across)", "series": ["Atoms on a site of Se, beside a vacancy on a site of Se across the layer, in monolayer WSe₂, with what is put in changing", "Monolayers with C on the site of an anion beside a vacancy on the site of an anion across the layer, with the host changing"], "method": "Plane-wave PAW DFT in our DFT code, on a free-standing monolayer that repeats only in its plane, with no symmetry and no vibrations. r²SCAN+rVV10 made 76 rough relaxations in a cell of 48 sites at one k-point, from different sites, remade bonds, random moves and net spins, and from the lowest neutral shapes among 120 relaxations in the learned potential PET-MAD and in another. r²SCAN+rVV10 relaxed the lowest few at each charge in the main cell of 108 sites at Γ, and HSE06, which has no dispersion here, relaxed the lowest few of those, and each charge's shape at the next. r²SCAN+rVV10 also tried HSE06's lowest. rev-vdW-DF2 relaxed only r²SCAN+rVV10's lowest, or failing that HSE06's. Each of these three functionals has its own lattice, which is held. Forces were brought under 0.025 eV/Å. The charges from −2 to +2 were tried. The screened hybrid is a single point on HSE06's structure. It is r²SCAN with a share of exact exchange that follows the sheet's calculated screening, from 6% at short range to 100% at long range. Spin–orbit coupling is only in the values that name it, which are single points with any moment along the normal. Each listed charge's lowest state in the main cell was tested by our DFT code's search for lower electronic states. A charged cell is corrected to a lone defect by our own form of the dielectric-slab correction (after Komsa and others, Phys. Rev. X 4, 031044), with r²SCAN+rVV10's static polarisabilities and the far atoms' potentials.", "lab_check_and_known_error": "This kind missed its lab check for levels, sites and ionisation energies, and passed it for the type of doping. The levels were measured by tunnelling in Mo and W dichalcogenides on substrates, while these sheets are free, and are themselves uncertain by 0.1 to 0.35 eV. With spin–orbit shifts added, HSE06's one-electron levels missed 21 measured depths by 0.30 eV on average (14% of the gap, against a mark of 10%), mostly by being shallower, and ordered 87% of clearly different pairs rightly. Its charge transition levels missed 12 by 0.29 eV (15%), the screened hybrid's by 0.27 (14%), and both ordered only 55% rightly. HSE06 had the measured type of doping in 24 of 26 cases, and the site, shape or spin in 10 of 14, some of them measured on thicker crystals, and two hosts' ionisation energies missed by 3% on average. Before doubtful measurements were set aside those were 25 of 29, 10 of 15 and, for three hosts, 6%. No formation energy was checked against a measurement. In r²SCAN+rVV10, and mostly in Mo and W dichalcogenides, a cell about twice as large moved formation energies and levels by 0.02 eV on average (under 1% of the mean energy or gap), though a shallow carrier's can move by 0.2. In that functional VASP repeated 49 formation energies to 0.02 eV on average (0.7% of their mean size), and 99 levels to under 0.01 eV (0.3% of the gap). In 59 cases from across this kind, a search with three times the starts found an HSE06 state that was over 0.1 eV lower (4% of a typical gap) at 10 of 195 charges, by up to 0.85 eV, though at none in a Mo or W dichalcogenide.", "definitions": "A defect counts as named while its guests stay near their sites and no other atom leaves its own by most of a bond. Other defects of the same atoms, such as swaps, weren't searched in full. Charge transition levels are thermodynamic, between the lowest shapes and spins found at each charge, and include the weakly screened energy of charging a sheet in vacuum. Of the band gaps, only the screened hybrid's and G₀W₀'s have that energy too, so a level just beyond another method's edge (a negative depth) can be inside a free sheet's gap. The screened hybrid's depths can be a few tenths of an eV too large, as its gap is mostly wider than G₀W₀'s and lacks spin–orbit coupling. A substrate or a dielectric would narrow the gap, and make donors and acceptors shallower. A carrier spreads over the cell if its mean weight on the outer half of the atoms is over 60% of that on all. A charge that is only such a carrier isn't counted, and a method that doesn't hold a charge has no value for its levels. A defect that is positive at mid-gap acts as a donor, and one that is negative as an acceptor, while a neutral one may still be a deep trap. There two charges are given where a level lies within 0.1 eV, and a neutral defect's spread carrier counts as given up. The screening length is 2π times the in-plane polarisability. One-electron levels are Kohn–Sham eigenvalues above that method's valence band, aligned by the far atoms with no charge correction. They're among the ten bands on either side of the last filled one, less those that spread over the cell. Without spin or spin–orbit coupling each holds two electrons. HSE06's solid reservoirs have r²SCAN+rVV10's cells, which are scaled to its own minimum unless they hold layers, chains or molecules. In a limit that is rich in one of the host's elements, the monolayer sets the other's, and no further compound is considered. A method in which the monolayer is unstable against its elements has no such limits. Heights count from the bent sheet, and nearest atoms are in Å from the defect's middle, with z along the normal. Moments are Hirshfeld's. A small v is a vacancy.", "notes": ["In HSE06 the level to the charge +2 lies well inside the valence band, and isn't listed.", "In HSE06 the level to the charge -2 lies well inside the conduction band, and isn't listed.", "In the screened hybrid the charge +1 is stable over less than 0.15 eV, which is within the method's error."], "host_values": {"lattice_constants_Å": {"HSE06": [3.287], "r²SCAN+rVV10": [3.299], "rev-vdW-DF2": [3.304]}, "bonds_in_HSE06_Å": {"W–Se": [2.52]}, "band_gap_eV": {"HSE06": 2.08, "screened hybrid": 2.58, "r²SCAN+rVV10": 1.7, "rev-vdW-DF2": 1.6, "r²SCAN+rVV10 with spin–orbit coupling": 1.41, "G₀W₀ from r²SCAN, on HSE06's structure": 2.35}, "valence_band_from_the_vacuum_eV": {"HSE06": -5.47, "screened hybrid": -5.77, "r²SCAN+rVV10": -5.34, "rev-vdW-DF2": -5.31, "r²SCAN+rVV10 with spin–orbit coupling": -5.09}, "static_screening_length_in_r²SCAN+rVV10_Å": 44.1, "formation_energy_eV_per_formula_unit": {"HSE06": -1.94, "r²SCAN+rVV10": -1.62, "rev-vdW-DF2": -1.48}}, "formation_energy_when_neutral_eV": {"from graphite and solid Se (P3_121)": {"HSE06": 4.91, "r²SCAN+rVV10": 4.74, "rev-vdW-DF2": 4.48}, "on the two limits": "They are lower bounds, since a guest's own compounds with the host's elements may form first, which can raise them by several eV.", "W-rich, with C from graphite": {"HSE06": 2.97, "r²SCAN+rVV10": 3.12, "rev-vdW-DF2": 3.0}, "Se-rich, with C from graphite": {"HSE06": 4.91, "r²SCAN+rVV10": 4.74, "rev-vdW-DF2": 4.48}}, "energy_to_part_it_into_its_two_neutral_defects_eV": {"HSE06": 1.31, "r²SCAN+rVV10": 1.26, "rev-vdW-DF2": 1.1}, "charge_with_the_Fermi_level_at_mid_gap": {"HSE06": "0", "screened hybrid": "0", "r²SCAN+rVV10": "0", "rev-vdW-DF2": "0"}, "charges_stable_within_the_gap": {"HSE06": [0, -1], "screened hybrid": [1, 0, -1]}, "charge_transition_levels": [{"transition": "(+1/0)", "from_the_vacuum_eV": {"HSE06": -5.7, "screened hybrid": -5.68, "r²SCAN+rVV10": -5.63}, "above_the_valence_band_eV": {"HSE06": -0.23, "screened hybrid": 0.08, "r²SCAN+rVV10": -0.28}, "below_the_conduction_band_eV": {"HSE06": 2.3, "screened hybrid": 2.49, "r²SCAN+rVV10": 1.98}}, {"transition": "(0/-1)", "from_the_vacuum_eV": {"HSE06": -3.83, "screened hybrid": -3.87, "r²SCAN+rVV10": -3.88, "rev-vdW-DF2": -3.88, "r²SCAN+rVV10 with spin–orbit coupling": -3.87}, "above_the_valence_band_eV": {"HSE06": 1.65, "screened hybrid": 1.9, "r²SCAN+rVV10": 1.47, "rev-vdW-DF2": 1.43, "r²SCAN+rVV10 with spin–orbit coupling": 1.22}, "below_the_conduction_band_eV": {"HSE06": 0.43, "screened hybrid": 0.68, "r²SCAN+rVV10": 0.24, "rev-vdW-DF2": 0.17, "r²SCAN+rVV10 with spin–orbit coupling": 0.19}}], "agreement_of_the_methods": "HSE06, r²SCAN+rVV10 and rev-vdW-DF2 agree on the sign of the formation energy from the elements, and span 0.43 eV, or 9% of the largest. HSE06, screened hybrid, r²SCAN+rVV10 and rev-vdW-DF2 agree on its charge at mid-gap. From the vacuum, the 3 functionals' (+1/0) levels span 0.07 eV, or 3% of HSE06's gap. From the vacuum, the 4 functionals' (0/-1) levels span 0.05 eV, or 2% of HSE06's gap.", "states": [{"charge": 1, "method": "HSE06", "net_spin_μB": 1, "structure": "One C lies 1.14 Å inwards and 0.06 Å sideways from a site of Se, with 3 W at 1.94 and 1.98 (×2) Å. A site of Se is empty, and around it W–W is 3.19 and 3.33 (×2) Å, against 3.29 Å in the perfect sheet. The two sites are 3.32 Å apart, one above the other.", "largest_moments_μB": ["W 0.22", "W 0.22", "W 0.08", "W 0.07", "W 0.06"], "Bader_charges_e": ["C -1.40"], "one_electron_levels_in_the_gap_eV": {"HSE06": ["1.31: up, empty, 68% on W, 28% on Se", "1.47: up, empty, 68% on W, 28% on Se", "0.37: down, empty, 65% on W, 28% on Se, 7% on C", "1.35: down, empty, 68% on W, 28% on Se", "1.59: down, empty, 68% on W, 28% on Se"]}, "charge_correction_eV": 0.73, "nearest_atoms": ["C 0.03 0.02 0.52", "W 1.65 0.96 0.00", "W -0.08 -1.89 0.02", "W -1.67 0.88 0.02", "Se -1.63 2.77 -1.65", "Se 1.58 -2.80 -1.65", "Se -1.64 2.77 1.66", "Se 1.58 -2.80 1.66", "Se 3.24 0.02 1.68", "Se 1.63 2.80 1.68", "Se 3.24 -0.01 -1.68", "Se -3.28 0.00 1.69", "Se -3.28 -0.02 -1.68", "Se 1.62 2.82 -1.68", "Se -1.64 -2.84 1.69", "Se -1.66 -2.83 -1.68", "W 3.25 -1.88 0.01", "W 0.00 3.76 0.01", "W -3.27 -1.89 0.01"]}, {"charge": 0, "method": "HSE06", "net_spin_μB": 0, "structure": "One C lies 1.01 Å inwards from a site of Se, with 3 W at 1.97 Å. A site of Se is empty, and around it W–W is 3.22 Å, against 3.29 Å in the perfect sheet. The two sites are 3.32 Å apart, one above the other.", "Bader_charges_e": ["C -1.37"], "one_electron_levels_in_the_gap_eV": {"HSE06": ["1.66 (×2): empty, 68% on W, 29% on Se"], "r²SCAN+rVV10 with spin–orbit coupling": ["0.94 (×2): empty", "1.05 (×2): empty"]}, "nearest_atoms": ["C 0.00 0.00 0.65", "W 0.00 -1.86 0.01", "W -1.61 0.93 0.01", "W 1.61 0.93 0.01", "Se -1.63 2.79 1.67", "Se 1.60 -2.81 1.67", "Se 3.23 0.02 1.67", "Se 1.63 2.79 1.67", "Se -3.23 0.02 1.67", "Se -1.60 -2.81 1.67", "Se -1.62 2.81 -1.67", "Se 1.62 -2.81 -1.67", "Se 3.24 0.00 -1.67", "Se 1.62 2.81 -1.67", "Se -3.24 0.00 -1.67", "Se -1.62 -2.81 -1.67", "W 3.25 -1.88 0.00", "W -3.25 -1.88 0.00", "W 0.00 3.76 0.00"]}, {"charge": -1, "method": "HSE06", "net_spin_μB": 1, "structure": "One C lies 1.01 Å inwards and 0.05 Å sideways from a site of Se, with 3 W at 1.96 and 1.98 (×2) Å. A site of Se is empty, and around it W–W is 3.18 (×2) and 3.34 Å, against 3.29 Å in the perfect sheet. The two sites are 3.32 Å apart, one above the other.", "largest_moments_μB": ["W 0.48", "W 0.47", "W -0.08"], "Bader_charges_e": ["C -1.35"], "one_electron_levels_in_the_gap_eV": {"HSE06": ["0.18: up, filled, 67% on W, 28% on Se, 5% on C", "0.97: up, filled, 67% on W, 29% on Se", "1.92: up, empty, 72% on W, 26% on Se", "0.09: down, filled, 69% on W, 27% on Se", "0.25: down, filled, 66% on W, 29% on Se, 5% on C", "2.03: down, empty, 75% on W, 23% on Se"], "r²SCAN+rVV10 with spin–orbit coupling": ["0.13: filled", "0.78: filled", "1.27: empty", "1.34: empty"]}, "charge_correction_eV": 0.74, "nearest_atoms": ["C -0.02 -0.01 0.66", "W 1.58 0.91 -0.01", "W 0.07 -1.89 0.04", "W -1.60 1.00 0.04", "Se 3.23 0.03 1.66", "Se 1.64 2.78 1.66", "Se -1.57 -2.79 -1.65", "Se -3.20 0.03 -1.65", "Se 1.62 2.81 -1.67", "Se 3.24 -0.01 -1.67", "Se -1.60 -2.80 1.69", "Se -3.22 0.01 1.69", "Se -1.61 2.84 -1.67", "Se 1.66 -2.81 -1.67", "Se 1.65 -2.83 1.70", "Se -1.62 2.85 1.70", "W -3.24 -1.87 0.01", "W 0.01 3.79 0.01", "W 3.28 -1.88 0.01"]}], "run_times": ["r²SCAN+rVV10 single point in our DFT code (48 atoms): 18 s on 4 vCPUs (AMD EPYC).", "r²SCAN+rVV10 rough relaxations of the search, up to eight in turn, in our DFT code, 18 runs (47 atoms): 61 to 2,496 s each on 4 vCPUs (AMD EPYC, Intel Xeon).", "relaxations with a learned potential, and not DFT (47 atoms): 4 s on one shared H100.", "relaxations with the learned potential PET-MAD, and not DFT (47 atoms): 103 s on 16 vCPUs (AMD EPYC).", "r²SCAN+rVV10 single point in our DFT code, 7 runs (107 to 108 atoms): 36 to 169 s each on 16 vCPUs (AMD EPYC, Intel Xeon).", "r²SCAN+rVV10 relaxation in our DFT code, 9 runs (107 atoms): 82 to 917 s each on 16 vCPUs (AMD EPYC, Intel Xeon).", "HSE06 single point in our DFT code (108 atoms): 14 s on one H200.", "HSE06 relaxation in our DFT code, 3 runs (107 atoms): 354 to 467 s each on 16 vCPUs (AMD EPYC, AMD EPYC 9R45, Intel Xeon).", "HSE06 relaxation in our DFT code, 6 runs (107 atoms): 15 to 28 s each on one H100.", "HSE06 search for a lower electronic state in our DFT code, 5 runs (107 atoms): 43 to 62 s each on one H100.", "r²SCAN+rVV10 search for a lower electronic state in our DFT code, 6 runs (107 atoms): 217 to 3,243 s each on 16 vCPUs (AMD EPYC, Intel Xeon).", "screened hybrid single point in our DFT code (108 atoms): 24 s on one H100.", "screened hybrid single point with a search for a lower electronic state in our DFT code, 5 runs (107 atoms): 42 to 140 s each on one H100.", "rev-vdW-DF2 single point in our DFT code (108 atoms): 27 s on 16 vCPUs (AMD EPYC).", "rev-vdW-DF2 relaxation with a search for a lower electronic state in our DFT code, 5 runs (107 atoms): 96 to 382 s each on 16 vCPUs (Intel Xeon).", "r²SCAN+rVV10 spin–orbit single point in our DFT code (108 atoms): 14 s on one H100.", "r²SCAN+rVV10 spin–orbit single point with a search for a lower electronic state in our DFT code, 5 runs (107 atoms): 20 to 57 s each on one H100."]}